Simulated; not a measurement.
{"material": "amorphous La₅₆Ba₄₄ oxide", "family": "optical oxide films and glasses", "design": {"base": "La", "second": "Ba", "second_percent": 44, "third": null, "third_percent": 0, "fourth": null, "fourth_percent": 0}, "nominal_atomic_percent": {"Ba": 19.3, "La": 24.56, "O": 56.14}, "method": "One cell of this glass, which learned potentials quenched from the melt and DFT then relaxed. One cell's values scatter about the glass's. Springs kept the hot anions from pairing. So fast a quench leaves more disorder than a real glass has, and the composition may really crystallise or unmix. VASP then calculated the cells in r²SCAN+rVV10 at one k-point, without spin. A cell counts as relaxed if no force is over 0.15 eV/Å. A learned potential proposes how the ions follow a strain or a field, and directions in which it slides are pinned. That can leave one cell's modulus a fifth too high. The moduli are Voigt's averages, an upper bound. Neighbours are counted within 1.32 times the cation's usual distance to its three nearest anions, and their means are over the cations. The mean bond length averages each kind of bond's median. The formation energy is from the elements' crystals and molecules, whose runs had their own cutoff and k-meshes, with no correction. The electrons' responses are plain r²SCAN's. The spectrum is of independent electrons on a finer mesh, with the empty bands raised by HSE06's shift. Tauc's line is fitted where α is 30,000 to 200,000 per cm, and no gap is given where it ends well below the cells' lowest transitions. The index is at 633 nm, from ε∞ in a finite field, with that spectrum's dispersion.", "check_against_measurements": {"summary": "Against measurements on dense films and bulk glasses of oxides and oxynitrides, this method's mean error, and its root-mean-square error in a change, were: density 1% low and 5% (45 cases); Young's modulus 18% low and 21% (29 cases); index 1% high and 3% (34 cases); dielectric constant κ 3% low and 37% (76 cases); Tauc gap 13% low and 23% (31 cases, and 1 with no value). Over amorphous materials of all sorts, they were 1% high and 2% for 50 bond lengths, and 1% high and 13% for 53 coordination numbers. No formation energy or thermal conductivity was compared.", "properties": {"density": {"bar": "met", "least_change_taken_as_resolved": "12%"}, "Young's modulus": {"bar": "missed, with an error in a change of 21% (23% among films), against a bar of 11% and 64% for predicting no change", "least_change_taken_as_resolved": "26%"}, "refractive index": {"bar": "missed, with an error in a change of 4.1% among films, against a bar of 3.5% and 19% for predicting no change", "least_change_taken_as_resolved": "7%"}, "dielectric constant κ": {"bar": "missed, with an error in a change of 37% (45% among films), against a bar of 15% and 90% for predicting no change", "least_change_taken_as_resolved": "57%"}, "Tauc gap": {"bar": "missed, with an error in a change of 23%, against a bar of 9% and 39% for predicting no change", "least_change_taken_as_resolved": "26%"}, "mean bond length": {"bar": "missed, with an error in a change of 2.7% among films, against a bar of 2% and 22% for predicting no change", "least_change_taken_as_resolved": "4%"}, "mean coordination number": {"bar": "missed, with an error in a change of 13% (15% among films), against a bar of 10% and 69% for predicting no change", "least_change_taken_as_resolved": "17%"}}}, "known_limit": "In the comparison with measurements, five of nine films with much La or Zr had a calculated κ of 1.6 to 1.8 times the measured one, though two of LaLuO₃ had a third too little. So a rise in κ that comes from adding either may not be real.", "atoms_in_the_cell": {"Ba": 19, "La": 24, "O": 55}, "density_g_per_cm3": 5.818, "youngs_modulus_gpa": 49.174, "mean_coordination": 5.814, "mean_bond_length_angstrom": 2.557, "formation_energy_ev_per_atom": -3.273, "static_dielectric_constant": 23.089, "refractive_index": 2.018, "tauc_gap_ev": 4.165, "bulk_modulus_gpa": 55.257, "shear_modulus_gpa": 18.19, "electronic_dielectric_constant": 3.93, "hse06_gap_between_levels_at_gamma_ev": 3.907, "failures": [], "structure_from_the_learned_potential": {"cubic_cell_side_angstrom": 12.592, "positions_angstrom": {"Ba": [[6.818, 2.207, 7.641], [10.749, 9.989, 4.227], [5.337, 9.607, 3.204], [8.899, 1.548, 10.539], [3.973, 8.011, 8.215], [0.568, 12.391, 5.253], [3.523, 11.817, 11.014], [1.372, 10.648, 8.316], [4.641, 11.804, 6.914], [0.791, 9.298, 1.127], [0.762, 7.735, 10.393], [7.375, 6.608, 2.327], [2.788, 12.187, 2.018], [7.543, 8.636, 6.123], [6.897, 10.986, 9.608], [1.243, 5.323, 6.548], [10.64, 2.448, 5.722], [4.283, 8.632, 12.092], [7.212, 5.073, 11.732]], "La": [[7.176, 11.922, 0.556], [3.752, 2.305, 5.134], [10.969, 5.871, 0.056], [4.152, 3.164, 1.632], [5.061, 5.758, 5.692], [5.017, 2.314, 10.794], [2.646, 5.264, 11.65], [10.763, 6.187, 4.146], [9.442, 9.229, 0.944], [9.647, 8.434, 10.364], [12.183, 11.336, 11.111], [11.392, 8.143, 7.338], [9.581, 2.919, 1.393], [7.882, 12.365, 4.443], [7.052, 3.306, 3.944], [3.347, 6.658, 2.479], [1.735, 8.739, 5.049], [10.043, 11.525, 7.882], [11.261, 4.25, 9.51], [0.458, 3.372, 2.833], [8.372, 5.538, 7.63], [11.511, 0.118, 1.834], [2.233, 2.162, 8.426], [1.241, 1.901, 11.962]], "O": [[1.654, 10.039, 11.198], [12.143, 7.783, 4.977], [7.217, 4.389, 5.935], [11.386, 8.129, 12.173], [8.196, 10.885, 2.572], [6.006, 1.437, 4.986], [11.974, 10.342, 6.61], [10.382, 6.509, 9.125], [2.545, 0.81, 6.44], [9.593, 6.824, 6.146], [8.087, 0.125, 8.22], [2.631, 1.928, 3.167], [2.961, 6.754, 5.034], [6.276, 6.833, 7.464], [2.831, 10.17, 6.344], [2.303, 4.423, 1.465], [6.829, 3.403, 9.89], [9.144, 0.852, 0.59], [8.077, 10.162, 11.796], [6.089, 7.333, 4.38], [0.821, 12.42, 0.419], [9.723, 7.888, 2.852], [8.894, 9.459, 8.343], [5.221, 7.442, 1.464], [12.195, 4.399, 4.799], [12.105, 1.477, 3.746], [4.764, 4.255, 12.302], [0.231, 11.024, 3.186], [3.41, 3.93, 6.68], [9.784, 3.978, 11.706], [6.466, 10.816, 5.314], [3.407, 6.951, 10.331], [9.536, 3.6, 8.022], [9.858, 12.182, 5.554], [11.572, 9.561, 9.484], [4.954, 11.033, 0.908], [7.523, 4.077, 1.719], [2.779, 8.93, 2.967], [12.064, 2.275, 0.968], [0.138, 5.205, 11.181], [3.408, 1.423, 0.182], [1.363, 0.441, 10.081], [0.24, 3.456, 8.106], [8.814, 7.107, 12.307], [11.077, 10.764, 0.615], [4.49, 10.264, 9.165], [10.837, 0.005, 9.75], [4.803, 4.218, 3.729], [8.924, 2.059, 3.717], [6.481, 0.436, 11.266], [4.484, 1.266, 8.778], [2.664, 3.151, 10.492], [1.058, 7.83, 7.702], [2.318, 7.247, 0.51], [11.027, 4.846, 2.141]]}}, "structure_relaxed_by_dft": {"cubic_cell_side_angstrom": 12.488, "positions_angstrom": {"Ba": [[6.692, 2.144, 7.504], [10.782, 9.949, 4.154], [5.499, 9.548, 3.057], [8.829, 1.629, 10.286], [3.952, 7.945, 8.101], [0.496, 12.326, 5.314], [3.554, 11.793, 10.92], [1.407, 10.51, 8.296], [4.643, 11.646, 6.846], [0.809, 9.241, 1.204], [0.751, 7.694, 10.375], [7.307, 6.357, 2.302], [2.738, 12.048, 2.061], [7.603, 8.429, 5.883], [6.89, 10.873, 9.453], [1.207, 5.342, 6.437], [10.606, 2.492, 5.77], [4.188, 8.627, 11.994], [7.012, 5.185, 11.562]], "La": [[7.174, 11.921, 0.459], [3.718, 2.262, 5.064], [10.838, 5.871, 12.455], [4.236, 3.118, 1.587], [4.981, 5.679, 5.68], [4.97, 2.39, 10.611], [2.606, 5.239, 11.585], [10.59, 6.152, 4.162], [9.256, 9.125, 1.104], [9.551, 8.434, 10.308], [12.064, 11.286, 11.088], [11.294, 8.043, 7.305], [9.405, 2.958, 1.257], [7.877, 12.257, 4.465], [7.036, 3.257, 3.913], [3.439, 6.596, 2.474], [1.763, 8.784, 4.87], [10.032, 11.4, 7.799], [11.198, 4.187, 9.401], [0.503, 3.357, 2.793], [8.189, 5.399, 7.745], [11.241, 0.261, 1.863], [2.159, 2.122, 8.315], [1.236, 1.933, 11.905]], "O": [[1.62, 10.017, 11.158], [12.048, 7.714, 4.908], [7.123, 4.331, 5.939], [11.22, 8.234, 12.127], [7.962, 10.903, 2.507], [5.978, 1.39, 4.848], [11.909, 10.228, 6.601], [10.348, 6.443, 9.207], [2.549, 0.746, 6.388], [9.574, 6.562, 6.243], [8.012, 0.088, 7.997], [2.607, 1.925, 3.113], [2.892, 6.646, 4.891], [6.256, 6.799, 7.391], [2.902, 9.962, 6.374], [2.351, 4.354, 1.446], [6.693, 3.617, 9.609], [9.249, 0.802, 0.457], [8.177, 10.155, 11.658], [5.944, 7.179, 4.257], [0.686, 12.352, 0.518], [9.303, 7.923, 3.164], [8.898, 9.328, 8.159], [5.313, 7.293, 1.292], [12.076, 4.385, 4.685], [12.041, 1.46, 3.69], [4.7, 4.251, 12.137], [0.713, 10.664, 3.529], [3.329, 3.849, 6.627], [9.612, 4.016, 11.549], [6.472, 10.661, 5.285], [3.386, 6.933, 10.26], [9.417, 3.445, 8.045], [9.943, 12.135, 5.478], [11.479, 9.557, 9.452], [4.964, 11.033, 0.809], [7.175, 3.772, 1.572], [2.99, 8.864, 2.845], [11.902, 2.416, 0.96], [0.142, 5.087, 11.092], [3.408, 1.433, 0.139], [1.276, 0.443, 10.05], [0.113, 3.302, 7.832], [8.703, 7.066, 12.291], [10.986, 10.504, 1.414], [4.478, 10.16, 9.137], [10.74, 0.015, 9.697], [4.798, 4.153, 3.743], [8.87, 1.988, 3.563], [6.492, 0.543, 11.04], [4.408, 1.214, 8.697], [2.62, 3.136, 10.339], [1.032, 7.711, 7.752], [2.225, 7.169, 0.523], [10.564, 4.958, 2.071]]}}, "run_times": ["melt and quench on the learned potential PET-MAD-S 1.6 (with VASP's single points, to correct its pressure), 6 runs (98 atoms): 7,060 to 11,208 s each on 4 vCPUs (AMD EPYC).", "r²SCAN+rVV10 relaxation in VASP, 6 runs (98 atoms): 1,136 to 4,558 s each on 16 vCPUs (AMD EPYC, Intel Xeon).", "r²SCAN response to a field in VASP, 4 runs (98 atoms): 3,300 to 4,787 s each on 16 vCPUs (AMD EPYC, Intel Xeon).", "r²SCAN+rVV10 force constants in VASP, 4 runs (98 atoms): 1,005 to 2,918 s each on 16 vCPUs (AMD EPYC).", "r²SCAN+rVV10 elastic constants in VASP, 6 runs (98 atoms): 2,425 to 3,874 s each on 16 vCPUs (AMD EPYC, Intel Xeon).", "HSE06 levels in VASP, 4 runs (98 atoms): 441 to 757 s each on 16 vCPUs (AMD EPYC, Intel Xeon).", "r²SCAN optical spectrum in VASP, 4 runs (98 atoms): 2,216 to 3,694 s each on 16 vCPUs (AMD EPYC)."]}